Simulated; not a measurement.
{"formula": "C13H16AuCl3N2", "space_group": "P-1", "property": "electric field gradients and quadrupole couplings", "method": {"name": "r²SCAN+rVV10", "program": "dft", "known_error": "These runs use's own PAW data, which differ from the ground state's."}, "notes": ["The gradients are for atoms at rest. Vzz is the tensor's principal value of largest size. A coupling is the size of eQVzz/h, for the isotope's tabulated quadrupole moment Q (Stone, IAEA, INDC(NDS)-0833, 2021). A site's number counts its element's sites in the structure's order.", "Spin–orbit coupling is left out, which can move the gradients at and beside Au. In our tests it moved some heavy elements' by next to nothing, and Bi's in Bi₂Se₃ by over half.", "Our tests had no ²H, and no ¹⁴N in a molecule. Where water or a CH₃, NH₃ or NH₄ group turns, a measured coupling is an average, and can be far smaller.", "The remaining notes are on the crystal's structure and ground state.", "In a crystal of molecules, the gap in r²SCAN+rVV10 was typically 35 to 45% narrower than by G₀W₀ in our tests.", "With spin–orbit coupling a gap in r²SCAN+rVV10 is usually too narrow, so it needn't be nearer the real one than the gap without."], "values": {"sites": {"N1": {"Vzz_1e21_V_per_m2": -5.09, "asymmetry": 0.07, "isotope": "14N", "quadrupole_coupling_size_MHz": 2.52, "highest_NQR_line_MHz": 1.93}, "N2": {"Vzz_1e21_V_per_m2": -4.24, "asymmetry": 0.19, "isotope": "14N", "quadrupole_coupling_size_MHz": 2.1, "highest_NQR_line_MHz": 1.67}, "H1": {"Vzz_1e21_V_per_m2": 2.79, "asymmetry": 0.11, "isotope": "2H", "quadrupole_coupling_size_MHz": 0.193, "highest_NQR_line_MHz": 0.15}, "H2": {"Vzz_1e21_V_per_m2": 2.69, "asymmetry": 0.11, "isotope": "2H", "quadrupole_coupling_size_MHz": 0.186, "highest_NQR_line_MHz": 0.144}, "H3": {"Vzz_1e21_V_per_m2": 2.72, "asymmetry": 0.07, "isotope": "2H", "quadrupole_coupling_size_MHz": 0.188, "highest_NQR_line_MHz": 0.144}, "H4": {"Vzz_1e21_V_per_m2": 2.65, "asymmetry": 0.03, "isotope": "2H", "quadrupole_coupling_size_MHz": 0.183, "highest_NQR_line_MHz": 0.139}, "H5": {"Vzz_1e21_V_per_m2": 2.59, "asymmetry": 0.05, "isotope": "2H", "quadrupole_coupling_size_MHz": 0.179, "highest_NQR_line_MHz": 0.136}, "H6": {"Vzz_1e21_V_per_m2": 2.63, "asymmetry": 0.04, "isotope": "2H", "quadrupole_coupling_size_MHz": 0.182, "highest_NQR_line_MHz": 0.138}, "H7": {"Vzz_1e21_V_per_m2": 2.69, "asymmetry": 0.08, "isotope": "2H", "quadrupole_coupling_size_MHz": 0.186, "highest_NQR_line_MHz": 0.143}, "H8": {"Vzz_1e21_V_per_m2": 2.52, "asymmetry": 0.03, "isotope": "2H", "quadrupole_coupling_size_MHz": 0.174, "highest_NQR_line_MHz": 0.132}, "H9": {"Vzz_1e21_V_per_m2": 2.75, "asymmetry": 0.06, "isotope": "2H", "quadrupole_coupling_size_MHz": 0.19, "highest_NQR_line_MHz": 0.146}, "H10": {"Vzz_1e21_V_per_m2": 2.5, "asymmetry": 0.06, "isotope": "2H", "quadrupole_coupling_size_MHz": 0.173, "highest_NQR_line_MHz": 0.132}, "H11": {"Vzz_1e21_V_per_m2": 2.67, "asymmetry": 0.02, "isotope": "2H", "quadrupole_coupling_size_MHz": 0.185, "highest_NQR_line_MHz": 0.14}, "H12": {"Vzz_1e21_V_per_m2": 2.72, "asymmetry": 0.06, "isotope": "2H", "quadrupole_coupling_size_MHz": 0.188, "highest_NQR_line_MHz": 0.144}, "H13": {"Vzz_1e21_V_per_m2": 2.63, "asymmetry": 0.04, "isotope": "2H", "quadrupole_coupling_size_MHz": 0.182, "highest_NQR_line_MHz": 0.138}, "H14": {"Vzz_1e21_V_per_m2": 2.63, "asymmetry": 0.03, "isotope": "2H", "quadrupole_coupling_size_MHz": 0.182, "highest_NQR_line_MHz": 0.138}, "H15": {"Vzz_1e21_V_per_m2": 2.75, "asymmetry": 0.06, "isotope": "2H", "quadrupole_coupling_size_MHz": 0.19, "highest_NQR_line_MHz": 0.145}, "H16": {"Vzz_1e21_V_per_m2": 2.68, "asymmetry": 0.03, "isotope": "2H", "quadrupole_coupling_size_MHz": 0.185, "highest_NQR_line_MHz": 0.141}, "Au": {"Vzz_1e21_V_per_m2": -61.9, "asymmetry": 0.03, "Vzz_axis": "towards a neighbouring C", "isotope": "197Au", "quadrupole_coupling_size_MHz": 819, "highest_NQR_line_MHz": 410}, "C1": {"Vzz_1e21_V_per_m2": -2.66, "asymmetry": 0.38}, "C2": {"Vzz_1e21_V_per_m2": -3.07, "asymmetry": 0.3}, "C3": {"Vzz_1e21_V_per_m2": -2.59, "asymmetry": 0.21}, "C4": {"Vzz_1e21_V_per_m2": -3.18, "asymmetry": 0.26}, "C5": {"Vzz_1e21_V_per_m2": 2.85, "asymmetry": 0.23}, "C6": {"Vzz_1e21_V_per_m2": -4.99, "asymmetry": 0.74}, "C7": {"Vzz_1e21_V_per_m2": 3.02, "asymmetry": 0.22}, "C8": {"Vzz_1e21_V_per_m2": 0.92, "asymmetry": 0.04}, "C9": {"Vzz_1e21_V_per_m2": 3.78, "asymmetry": 0.19}, "C10": {"Vzz_1e21_V_per_m2": 3.24, "asymmetry": 0.1}, "C11": {"Vzz_1e21_V_per_m2": 3.44, "asymmetry": 0.05}, "C12": {"Vzz_1e21_V_per_m2": 3.22, "asymmetry": 0.12}, "C13": {"Vzz_1e21_V_per_m2": 0.86, "asymmetry": 0.31}, "Cl1": {"Vzz_1e21_V_per_m2": 36.3, "asymmetry": 0.09, "isotope": "35Cl", "quadrupole_coupling_size_MHz": 71.7, "highest_NQR_line_MHz": 35.9}, "Cl2": {"Vzz_1e21_V_per_m2": 14.3, "asymmetry": 0.04, "isotope": "35Cl", "quadrupole_coupling_size_MHz": 28.3, "highest_NQR_line_MHz": 14.2}, "Cl3": {"Vzz_1e21_V_per_m2": 35.8, "asymmetry": 0.07, "isotope": "35Cl", "quadrupole_coupling_size_MHz": 70.7, "highest_NQR_line_MHz": 35.4}}}, "structure": {"cell": {"a": 7.955, "b": 9.333, "c": 10.546, "alpha": 105.17, "beta": 100.66, "gamma": 93.21}, "sites": [["N", "2i", 0.0369, 0.1405, 0.2545], ["N", "2i", 0.1677, 0.7679, 0.6533], ["H", "2i", 0.1246, 0.3342, 0.1995], ["H", "2i", 0.1352, 0.5467, 0.6787], ["H", "2i", 0.1267, 0.1044, 0.0203], ["H", "2i", 0.147, 0.6737, 0.3852], ["H", "2i", 0.2036, 0.5688, 0.9451], ["H", "2i", 0.215, 0.5283, 0.4558], ["H", "2i", 0.2193, 0.9735, 0.3853], ["H", "2i", 0.3024, 0.4137, 0.8561], ["H", "2i", 0.3354, 0.9393, 0.9331], ["H", "2i", 0.3474, 0.8604, 0.5735], ["H", "2i", 0.3618, 0.6269, 0.3938], ["H", "2i", 0.4338, 0.8097, 0.299], ["H", "2i", 0.4316, 0.5907, 0.6778], ["H", "2i", 0.4267, 0.3013, 0.3808], ["H", "2i", 0.49, 0.791, 0.0727], ["H", "2i", 0.5008, 0.781, 0.7682], ["Au", "2i", 0.1525, 0.0799, 0.6393], ["C", "2i", 0.0335, 0.2849, 0.2441], ["C", "2i", 0.0879, 0.8929, 0.6815], ["C", "2i", 0.0944, 0.6574, 0.697], ["C", "2i", 0.1582, 0.0449, 0.2063], ["C", "2i", 0.1927, 0.0385, 0.0804], ["C", "2i", 0.2303, 0.4538, 0.934], ["C", "2i", 0.2442, 0.963, 0.2857], ["C", "2i", 0.2545, 0.638, 0.4457], ["C", "2i", 0.3127, 0.7493, 0.5833], ["C", "2i", 0.3104, 0.9453, 0.0319], ["C", "2i", 0.3637, 0.8719, 0.2371], ["C", "2i", 0.3963, 0.862, 0.11], ["C", "2i", 0.4637, 0.7023, 0.6684], ["Cl", "2i", 0.0317, 0.3388, 0.8889], ["Cl", "2i", 0.2517, 0.294, 0.5919], ["Cl", "2i", 0.3542, 0.4446, 0.09]], "relaxed_in": "r²SCAN+rVV10", "starting_structure": "a measured one from the Crystallography Open Database"}, "ground_state": {"method": "r²SCAN+rVV10", "program": "dft", "energy_above_hull_meV_per_atom": 220, "magnetic_order": "none"}, "notes_on_the_results": {"notes": ["By Löwdin's projections in the DFT code, Au's d orbitals hold 9.59 electrons, and dxy + dx²−y² − (dxz + dyz)/2 − dz² is +0.33, with z along the axis of Vzz. These counts move charge from anions to cations, so they compare only between sites with like neighbours, and to about 0.03 electron. A positive imbalance makes Vzz more positive, but uneven p orbitals, which aren't counted, often outweigh it.", "The gradient at Au is less sure than the known error says. Those of linear gold(I) were 11 to 38% too small, and those of square-planar gold(III) up to 1.9 mm/s off, most of all where the measured one is near zero."]}, "run_times": {"this_property": ["r²SCAN+rVV10 single point with electric field gradients (70 atoms, 60 k-points): 3.4 min on 4 vCPUs (Intel Xeon).", "r²SCAN+rVV10 single point (70 atoms, 60 k-points): 84 s on 16 vCPUs (Intel Xeon).", "Together these used 36 vCPU-minutes."]}}